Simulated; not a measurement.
{"formula": "CuZn(OH)3Cl", "space_group": "P2_1/m", "property": "effective masses", "method": {"name": "r²SCAN+rVV10 without spin–orbit coupling or phonons, as the bare bands' conductivity masses, averaged over each edge's carriers at 300 K", "program": "The DFT code and BoltzTraP2 26.3.1", "known_error": "We have no test on magnets or on bands as narrow as its electrons' and holes', whose masses depend strongly on the functional, and whose real carriers often hop as small polarons."}, "notes": ["The layers lie in the ab plane.", "A carrier's mass is the harmonic mean over directions.", "The distance to the next band is the least at one k-point, among the states within 0.1 eV of the edge.", "The moments are held in their order, which a real crystal may have lost at 300 K. Another order, even of nearly the same energy, can halve or double a heavy mass.", "Values are capped at 50 mₑ. A heavier mass is only rough, and the interpolation's noise can make it far too light.", "The remaining notes are on the crystal's structure and ground state.", "Without a U, the gap in r²SCAN+rVV10 of a compound with moments on an open d shell can be several times too narrow.", "r²SCAN+rVV10 can choose the wrong magnetic order, or give one to a crystal that really has none."], "caution": "Some of these results are doubtful; see the notes after them.", "values": {"electron_mass_mₑ": 10, "electron_masses_by_direction_mₑ": {"along b": 4.0, "at 20° from the normal to the bc plane": 48, "at 20° from c": "over 50"}, "electron_mass_within_layers_mₑ": 7.3, "electron_density_of_states_mass_mₑ": 8.3, "effective_density_of_conduction_states_at_300_K_per_cm3": 6e+20, "distance_to_the_next_conduction_band_of_its_spin_eV": 0.23, "hole_mass_mₑ": 4.2, "hole_masses_by_direction_mₑ": {"along b": 1.6, "at 21° from c": 19, "at 21° from the normal to the bc plane": 32}, "hole_mass_within_layers_mₑ": 3.0, "hole_density_of_states_mass_mₑ": 5.1, "effective_density_of_valence_states_at_300_K_per_cm3": 2.9e+20, "distance_to_the_next_valence_band_of_its_spin_eV": 0.23}, "structure": {"cell": {"a": 5.465, "b": 6.329, "c": 5.662, "beta": 91.62}, "sites": [["Cu", "2a", 0, 0, 0], ["Zn", "2e", 0.4902, 0.25, 0.0259], ["O", "2e", 0.1372, 0.25, 0.8464], ["O", "4f", 0.3213, 0.5169, 0.1554], ["H", "2e", 0.0978, 0.25, 0.6783], ["H", "4f", 0.3095, 0.5477, 0.3228], ["Cl", "2e", 0.7996, 0.25, 0.3582]], "relaxed_in": "r²SCAN+rVV10", "starting_structure": "a calculated one from the Materials Project"}, "ground_state": {"method": "r²SCAN+rVV10", "program": "dft", "energy_above_hull_meV_per_atom": 1, "magnetic_order": "antiferromagnetic"}, "notes_on_the_results": {"notes": ["Electrons: 3.95 mₑ along b, 47.6 at 20° from the normal to the bc plane and 75 at 20° from c, with a harmonic mean of 10.4. Within the layers the mass runs from 3.95 mₑ along b to 50 along a, with a harmonic mean of 7.32. Their density-of-states mass, with all bands and valleys, is 8.28 mₑ. At the edge's own wavevector, the next band of its spin lies 0.44 eV higher. Among the states within 0.1 eV of the edge, that vertical distance falls to about 0.23 eV.", "The gap of these bands, 1.57 eV, is well under HSE06's, 4.04, but HSE06 can overstate the gaps of such compounds, so either may be the nearer.", "The magnetic cell is twice as large as the crystal's primitive cell. That folds the bands, so the next band can be the same one, brought from another wavevector."]}, "run_times": {"this_property": ["r²SCAN+rVV10 single point with band energies, 5 runs (36 atoms, 96 k-points, spin-polarised): from 34 s (bands at 46 k-points) to 1.8 min (bands at 320 k-points) on 16 vCPUs (AMD EPYC), summing to 6.4 min.", "BoltzTraP2, band interpolation and Boltzmann transport (36 atoms, 14 bands, 511 irreducible k-points): 6 s on 4 vCPUs (Intel Xeon).", "Together these used 1.7 vCPU-hours."]}}